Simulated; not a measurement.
{"formula": "FeAl2TeO8", "space_group": "Cmmm", "property": "dielectric response", "method": {"name": "r²SCAN+U (U = 2.5 eV on Fe) finite displacements for the vibrations and the Born charges, by forces and Berry phases, and HSE06 perturbation theory for the electronic permittivity, at 0 K, in its magnetic order and averaged over that order's domains", "program": "dft", "known_error": "In our tests of this method on magnetic insulators in which HSE06 gave a value, most of them with a U, the electronic permittivity was typically 5% from the measured one (12 crystals, whose mean errors reached 10%), and the static one typically 7% (15, many measured at room temperature, whose mean errors reached 21%)."}, "notes": ["Perturbation theory here doesn't take r²SCAN with spin, so the electronic permittivity is HSE06's, on the same structure.", "The indices and the reflectance, at normal incidence, hold well below the gap and above the vibrations, and the polarisability is by Clausius and Mossotti's relation. A single permittivity is a mean over directions, and the single index and the reflectance follow from the mean electronic permittivity. The principal indices are listed lowest first, and the birefringence is their spread.", "Tensors have x along a and y in the plane of a and b, and a Born tensor is that of the atom at its site's listed position, with a row for each direction of the field. An element's sites are numbered in the structure's order.", "The listed frequencies are harmonic, at Γ and transverse, with each degenerate set given once. Stability away from Γ wasn't calculated.", "The values leave out spin–orbit coupling.", "The remaining notes are on the crystal's structure and ground state.", "In our tests on oxides, the gap in r²SCAN with a U missed measured ones by 0.5 eV on average, and was about as often too wide as too narrow.", "r²SCAN+U can choose the wrong magnetic order, or give one to a crystal that really has none."], "values": {"static_permittivity": 13.1, "electronic_permittivity": 4.67, "ionic_permittivity": 8.46, "refractive_index": 2.16, "principal_refractive_indices": [1.929, 2.257, 2.281], "birefringence": 0.352, "reflectance_below_the_gap": 0.135, "electronic_polarisability_Å3_per_formula_unit": 15.0, "static_permittivity_tensor": [[16.0, 0, 0], [0, 11.3, 0], [0, 0, 12.1]], "electronic_permittivity_tensor": [[5.2, 0, 0], [0, 3.72, 0], [0, 0, 5.1]], "born_charges_e": [{"site": "Fe", "mean": 3.71, "tensor": [[4.95, 0, 0], [0, 2.05, 0], [0, 0, 4.13]]}, {"site": "Al", "mean": 3.67, "tensor": [[4.1, 0, 0], [0, 3.93, 0], [0, 0, 2.99]]}, {"site": "Te", "mean": 5.21, "tensor": [[5.11, 0, 0], [0, 3.18, 0], [0, 0, 7.33]]}, {"site": "O1", "mean": -2.31, "tensor": [[-4.26, 0, 0], [0, -1.16, 0], [0, 0, -1.5]]}, {"site": "O2", "mean": -2.21, "tensor": [[-2.83, 0, 0], [0, -1.45, 0], [0, 0, -2.35]]}, {"site": "O3", "mean": -1.81, "tensor": [[-1.02, 0, 0], [0, -1.96, -0.26], [0, -0.51, -2.44]]}], "infrared_active_frequencies_cm-1": [231, 258, 262, 338, 350, 369, 388, 430, 492, 507, 533, 586, 609, 645, 671, 717, 763], "permittivity_that_each_adds": [0.26, 0.38, 0.04, 0.65, 1.88, 1.34, 0.04, 0.01, 0.31, 1.72, 0.86, 0.02, 0.19, 0.04, 0.5, 0.21, 0.01], "other_optical_frequencies_cm-1": [163, 300, 318, 343, 352, 362, 463, 484, 509, 550, 601, 618, 642, 715, 760, 834], "highest_polar_longitudinal_frequency_cm-1": 875}, "structure": {"cell": {"a": 6.142, "b": 6.376, "c": 5.813}, "sites": [["Fe", "2a", 0, 0, 0], ["Al", "4l", 0, 0.5, 0.2406], ["Te", "2d", 0, 0, 0.5], ["O", "4g", 0.3005, 0, 0], ["O", "4h", 0.3105, 0, 0.5], ["O", "8n", 0, 0.1952, 0.2476]], "relaxed_in": "r²SCAN+U (U = 2.5 eV on Fe)", "starting_structure": "a calculated one from the Alexandria database"}, "ground_state": {"method": "r²SCAN+U", "program": "dft", "energy_above_hull_meV_per_atom": 90, "magnetic_order": "antiferromagnetic"}, "notes_on_the_results": {"notes": ["Of the 8.46 that the ions add to the mean permittivity, 1.88 comes from the vibration at 350 cm⁻¹ (kinetic energy 68% O and 23% Al), 1.72 from that at 507 cm⁻¹ (74% O and 16% Al) and 1.34 from that at 369 cm⁻¹ (66% Al and 31% O). The lowest vibration that adds 0.1 or more is at 231 cm⁻¹ (51% Te, 33% Fe and 15% O), and adds 0.26. The polar vibrations' mean frequency, weighted by what each adds and taken over inverse squares, is 391 cm⁻¹.", "The lowest optical vibration's kinetic energy is 100% O, and the highest one's 100% O.", "The structure's symmetry forbids piezoelectricity.", "For comparison, the crystal was relaxed again and calculated wholly in PBEsol, with a U of 3.5 eV on Fe. Its volume there is 0.5% larger. Its gap on the k-mesh is then 1.35 eV. That gives a mean electronic permittivity of 5.79 and a static one of 14.7, with the lowest vibration at 149 cm⁻¹. That relaxation, and any run in PBEsol with phonons or Berry phases, count in this record's times, but not in its values."]}, "run_times": {"this_property": ["r²SCAN+U finite-difference Γ-point phonons with their ground state (24 atoms, 72 k-points, spin-polarised): 7.4 min on 16 vCPUs (Intel Xeon).", "r²SCAN+U single point with Berry-phase polarisation, 22 runs (24 atoms, 112 k-points, spin-polarised): 14 to 85 s each on 16 vCPUs, summing to 13 min.", "HSE06 single point (24 atoms, 24 k-points, spin-polarised): 2.3 min on 16 vCPUs (Intel Xeon).", "HSE06 DFPT permittivity and Born charges with their ground state (24 atoms, 24 k-points, further k-points of its own for the field's response, spin-polarised): 9.3 min on 32 vCPUs (AMD EPYC).", "PBEsol+U single point, 4 runs (24 atoms, spin-polarised): from 9 s (30 k-points, light settings) to 14 s (45 k-points) on 4 vCPUs (AMD EPYC), summing to 48 s.", "PBEsol+U single point (24 atoms, 175 k-points, spin-polarised): 13 s on 16 vCPUs (AMD EPYC).", "PBEsol+U search for the lowest filling of the orbitals, 2 runs (24 atoms, 12 k-points, spin-polarised, light settings): 6 to 39 s each on 4 vCPUs (AMD EPYC).", "PBEsol+U relaxation (24 atoms, 45 k-points, spin-polarised, 6 steps): 13 s on 16 vCPUs (AMD EPYC).", "PBEsol+U single point with band energies, 2 runs (24 atoms, 175 k-points, spin-polarised): 14 s (bands at 10 k-points) and 19 s (bands at 103 k-points) on 16 vCPUs (AMD EPYC).", "PBEsol+U DFPT Γ-point phonons, permittivity and Born charges with their ground state (24 atoms, 120 k-points, further k-points of its own for the field's response, spin-polarised): 4.2 min on 16 vCPUs (Intel Xeon).", "Together these used 13 vCPU-hours."]}}